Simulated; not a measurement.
{"formula": "Ag2CO3", "space_group": "P2_1/m", "property": "point defect", "of": {"defect": "V on Ag's site"}, "method": {"name": "r²SCAN supercell at one k-point, searched from several starting structures in PBEsol, corrected for its size, and set against HSE06's band edges", "program": "VASP 6.6.1, with our DFT code for the band edges and the permittivity, and pydefect 0.10.1 for the correction", "known_error": "Twenty-nine levels of Ti to Cu, nearly all in tetrahedral semiconductors, were 0.2 eV from measured ones on average, but both in gaps of over 3.5 eV were 0.8 too high; formation energies were 0.5 eV off for Schottky and Frenkel pairs, nearly all in halides, and a like calculation of neutral oxygen vacancies was 0.8 eV off."}, "notes": ["Only the nearest neighbours are listed, so longer bonds may be left out.", "The remaining notes are on the crystal's structure and ground state.", "r²SCAN puts Cu's and Ag's filled d levels too high, so such a compound's gap is typically 0.8 to 1.5 eV too narrow, and can close."], "caution": "Some of these results are doubtful; see the notes after them.", "structure": {"cell": {"a": 3.182, "b": 9.643, "c": 4.901, "beta": 93.57}, "sites": [["Ag", "4f", 0.2359, 0.0716, 0.2007], ["C", "2e", 0.7958, 0.25, 0.715], ["O", "2e", 0.9721, 0.25, 0.9607], ["O", "4f", 0.2915, 0.6348, 0.4066]], "relaxed_in": "r²SCAN", "starting_structure": "a measured one from the Crystallography Open Database"}, "values": {"stable_charges": null, "transition_levels": null, "formation_energy_with_fermi_level_at_valence_band_top_eV": null, "formation_energy_with_fermi_level_in_mid_gap_eV": null}, "ground_state": {"method": "r²SCAN", "program": "our DFT code", "energy_above_hull_meV_per_atom": 0, "magnetic_order": "none"}, "notes_on_the_results": {"notes": ["Charges from +4 to 0 were calculated, in a supercell of 72 atoms whose images lie 9.8 Å apart. There, at one mean-value k-point, away from Γ, VASP relaxed 31 defect structures with PBEsol, and then, with r²SCAN, the best at each charge that the defect held. A relaxation stops, often at its first step in the second functional, once it is predicted to gain under 4 meV more in the first or 8 meV in the second, and that gain is counted. One that runs out of steps may have up to 50 meV left. The size correction (after Kumagai and Oba) uses a static permittivity taken as 8.9 to 16.7 by axis. In our DFT code's perturbation theory with r²SCAN a polar vibration is too near zero in frequency to fix the permittivity, and that vibration is taken as real and very soft.", "The band edges are HSE06's, by our DFT code, 1.9 eV apart. Aligned by the mean electrostatic potential, HSE06's valence-band top lies 0.78 eV below r²SCAN's, and its conduction-band bottom 0.30 eV above r²SCAN's, whose gap is 0.80 eV with the supercell's settings. Unless it is said below, a deep level stays put while those edges move, so its depth changes by that edge's shift.", "The defect's levels aren't settled, since at a charge of +4 a run didn't finish or didn't settle.", "The study goes on without counting those runs of the defect, so none of the numbers below is settled. As the Fermi level rises through the gap, the defect's charge goes from +2 to +1, then 0. (+2/+1) lies 0.69 eV above the valence-band top and 1.19 eV below the conduction-band bottom. (+1/0) isn't settled: at a charge of 0, a further electron may well be held like the one before it, but this method can't show by how much. It isn't known whether the defect can turn negative.", "At a charge of +2, with two unpaired electrons and 94% of the atoms' spin on one V, it has 4 O at 1.92 to 2.01 Å, where Ag had 4 O at 2.22 to 2.70 Å, and lies 0.6 Å off the site. At a charge of +1, with three unpaired electrons and 93% of the atoms' spin on one V, it has 4 O at 2.04 to 2.09 Å, where Ag had 4 O at 2.22 to 2.70 Å, and lies 0.5 Å off the site.", "Formation energy, not settled: 4.22 eV with the Fermi level in mid-gap (2.59 eV at the valence-band top and 5.09 eV or less at the conduction-band bottom), with chemical potentials, counted from the elements at 0 K, of −6.26 eV for V and 0.00 eV for Ag, in equilibrium with elemental Ag, solid CO₂ from the Materials Project and solid AgVO₃ from the Materials Project. By these energies the crystal can't form from O₂ at 1000 K and 1 bar (−1.10 eV for O), so the growth that needs the least of that gas is taken, whether or not it is the best.", "At a charge of +2 the defect can capture an electron from the conduction-band bottom, which frees 1.19 eV. Its luminescence isn't settled, since its levels aren't, so these numbers are only for information. The atoms then move, by 5.1 amu^½ Å in mass-weighted distance, and give 0.79 eV to phonons, so the emission peaks at 0.40 eV. Of that relaxation, 0.29 eV is the correction for the cell's size, mostly for the ions' polarisation beyond it. The motion and its forces are only those within the cell. By the forces that set off that motion, the phonons' mean energy is 45 meV, and so the Huang–Rhys factor is 18. That makes the band 0.44 eV wide at half its height in the cold, and 0.53 eV at 300 K. The two states' parabolas cross 0.05 eV up, which is the classical barrier to capture without light. Any error in HSE06's gap passes into these energies.", "At a charge of +4, +2 and 0 at least one starting structure didn't settle, or rearranged the whole cell, and is left out. Where V has a partly filled d or f shell, its levels are less sure, since r²SCAN misplaces such a shell.", "These further numbers aren't settled. A state at a charge of 0 isn't counted, since some of the charge is in a band. If it is counted, then by r²SCAN's own states, at +4, +2, +1 and 0, (+1/0) lies 0.13 eV inside the conduction band. A carrier in a wide orbital is counted from its band edge there, and moves with it from r²SCAN to HSE06. The energy of so spread an electron depends on the cell. At its one k-point, the perfect crystal's lowest empty level lies 0.40 eV above the conduction-band bottom."]}, "run_times": {"this_property": ["Our DFT code, r²SCAN single point (12 atoms, 56 k-points): 8 s on 4 vCPUs (Intel Xeon 6975P-C).", "Our DFT code, HSE06 single point with band energies (12 atoms, 108 k-points, bands at 5 k-points): 65 s on 16 vCPUs (AMD EPYC).", "Our DFT code, r²SCAN single point with band energies (12 atoms, 135 k-points, bands at 4 k-points): 7 s on 4 vCPUs (Intel Xeon).", "Our DFT code, r²SCAN DFPT Γ-point phonons, permittivity and Born charges with their ground state (12 atoms, 96 k-points, further k-points of its own for the field's response): 5.8 min on 4 vCPUs (Intel Xeon Platinum 8375C).", "Our DFT code, r²SCAN DFPT Γ-point phonons with their ground state (12 atoms, 432 k-points): 5 s on one H100 GPU.", "pydefect, finite-size charge corrections, 27 runs: 2 to 4 s each on 4 vCPUs, summing to 69 s.", "Its runs, timed or not, include those on the perfect crystal, and any on an element, but not those behind its hull of competing phases."]}}